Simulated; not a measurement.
{"formula": "La0.75Sr0.25Rh2Ge2", "space_group": "I4/mmm", "property": "random alloy", "of": {"alloy": "La1-xSrxRh2Ge2", "x": 0.25}, "method": {"name": "r²SCAN on a special quasirandom cell of 80 atoms, at 0 K and without the entropy of mixing", "program": "The DFT code, and icet 4.0 for the arrangement", "known_error": "We have no test on such alloys, and in our tests on eight alloys of two metals, the mixing energy missed the measured or fitted one by 17 meV per atom on average, and by 48 in Cu–Au."}, "notes": ["In our tests two codes' mixing energies differed by up to 1.3 meV per atom, which here would be 0.03 eV in the interaction parameter.", "Neither end member was found to have moments, and the cell was calculated without spin.", "The cell holds only 4 Sr atoms, so it is a rough stand-in for a random alloy.", "The distances are means over each shared site's 16 nearest atoms.", "The formation energy is relative to double hcp La, fcc Sr (ferromagnetic in r²SCAN, unlike the real metal; the moments lower that metal by about 8 meV per Sr atom), fcc Rh and diamond Ge."], "structure": {"cell": {"a": 4.189, "c": 10.686}, "sites": [[{"La": 0.75, "Sr": 0.25}, "2a", 0, 0, 0], ["Rh", "4d", 0, 0.5, 0.25], ["Ge", "4e", 0, 0, 0.3706]], "relaxed_in": "r²SCAN", "starting_structure": "one between the relaxed LaRh2Ge2 and SrRh2Ge2, both begun in the structure of LaRh2Ge2, which is a calculated one from the Materials Project"}, "values": {"mixing_energy_meV_per_atom": 2.4, "interaction_parameter_eV_per_shared_site": 0.064, "formation_energy_eV_per_atom": -0.936, "density_g_per_cm3": 8.45, "volume_Å3_per_atom": 18.75, "volume_above_vegards_law_percent": -0.2, "mean_nearest_neighbour_distances_Å": {"La–Rh": 3.39, "La–Ge": 3.27, "Sr–Rh": 3.4, "Sr–Ge": 3.28}}, "ground_state": {"method": "r²SCAN", "program": "dft", "energy_above_hull_meV_per_atom": 2}, "notes_on_the_results": {"notes": ["The mixing energy takes the end members on the cell's own k-points, and would be 2.5 meV per atom with them on their usual meshes. In our tests on small cells of metals, the k-points left errors of up to 4 meV per atom in the mixing energy.", "The structure is the supercell's average, in LaRh2Ge2's symmetry, and the atoms lie up to 0.03 Å from its sites. A learned potential took the relaxation's first steps, and DFT finished it."]}, "run_times": {"this_property": ["r²SCAN single point, 12 runs: from 7 s (5 atoms, 400 k-points, light settings) to 14 s (10 atoms, 196 k-points, spin-polarised, light settings) on 4 vCPUs (AMD EPYC), summing to 2.1 min.", "r²SCAN relaxation, 2 runs (5 atoms): 15 s (400 k-points, 5 steps) and 22 s (972 k-points, 4 steps) on 4 vCPUs (AMD EPYC).", "r²SCAN single point with band energies (5 atoms, 512 k-points, bands at 210 k-points): 14 s on 4 vCPUs (AMD EPYC).", "The learned potential PET-MAD, first guess at the structure, which DFT may not use (5 atoms): 11 s on 4 vCPUs (AMD EPYC).", "r²SCAN single point, 7 runs (5 atoms): from 7 s (100 k-points, spin-polarised) to 24 s (1,152 k-points) on 4 vCPUs (AMD EPYC), summing to 92 s.", "r²SCAN single point (80 atoms, 72 k-points): 6.6 min on 16 vCPUs (AMD EPYC).", "r²SCAN relaxation (5 atoms, 400 k-points, 6 steps): 13 s on 4 vCPUs (AMD EPYC).", "r²SCAN relaxation (80 atoms, 36 k-points, 4 steps): 6.4 min on 16 vCPUs (AMD EPYC).", "r²SCAN single point with band energies (5 atoms, 512 k-points, bands at 187 k-points): 20 s on 4 vCPUs (AMD EPYC).", "The learned potential PET-MAD, relaxations of the shaken end members, with the choice of their supercell (80 atoms): 34 s on 4 vCPUs (AMD EPYC).", "icet and the learned potential PET-MAD, search for a special quasirandom structure, and its relaxation to start DFT from (80 atoms): 48 s on 4 vCPUs (AMD EPYC).", "Together these used 3.9 vCPU-hours.", "Its runs, timed or not, include those on its pure end members."]}}